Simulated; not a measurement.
{"formula": "Y2ScInS6", "space_group": "R3", "property": "point defect", "of": {"defect": "In vacancy"}, "method": {"name": "r²SCAN supercell at one k-point, searched from several starting structures in PBEsol, corrected for its size, and set against HSE06's band edges", "program": "VASP 6.6.1, with our DFT code for the band edges and the permittivity, and pydefect 0.10.1 for the correction"}, "notes": ["Charges from +3 to −3 were calculated, in a supercell of 50 atoms whose images lie 9.8 Å apart. There, at one mean-value k-point, away from Γ, VASP relaxed 48 defect structures with PBEsol, and then, with r²SCAN, the best at each charge that the defect held. A relaxation stops, often at its first step in the second functional, once it is predicted to gain under 4 meV more in the first or 8 meV in the second, and that gain is counted. One that runs out of steps may have up to 50 meV left. The size correction (after Kumagai and Oba) uses a static permittivity of 18 to 20 by axis.", "At a charge of −1 or above, the vacancy's holes can bond the anions around it in many ways. So further starting structures brought those anions together, or moved one towards the empty site. The most promising new structures, if any, were also relaxed in r²SCAN, and count where it finds them clearly lower. A still lower one isn't ruled out.", "The remaining notes are on the crystal's structure and ground state.", "The gap in r²SCAN is typically 20 to 30% too narrow, by our tests."], "caution": "Some of these results are doubtful; see the notes after them.", "values": {"host_band_gap_eV": 2.65, "stable_charges": [3, 1, -1, -3], "further_charges_may_be_stable": true, "transition_levels": [{"charges": "+3/+1", "above_valence_band_eV": 0.46, "below_conduction_band_eV": 2.19}, {"charges": "+1/-1", "above_valence_band_eV": 1.13, "below_conduction_band_eV": 1.52}, {"charges": "-1/-3", "above_valence_band_eV": 1.27, "below_conduction_band_eV": 1.38}], "formation_energy_with_fermi_level_at_valence_band_top_eV": {"+3": 0.33, "+2": 1.0, "+1": 1.25, "-1": 3.51, "-3": 6.04}, "formation_energy_with_fermi_level_in_mid_gap_eV": 2.07, "growth_for_these_energies": {"favours_the_defect": "most", "chemical_potentials_from_elements_at_0_K_eV": {"In": -1.92}, "in_equilibrium_with": ["the phases into which the crystal would decompose, in its place", "elemental S", "solid In₂S₃ from the Materials Project"]}, "opposite_growth": {"chemical_potentials_from_elements_at_0_K_eV": {"In": -0.38}, "in_equilibrium_with": ["the phases into which the crystal would decompose, in its place", "solid In₂S₃ from the Materials Project", "solid InS from the Materials Project"], "adds_to_formation_energy_eV": 1.54}}, "structure": {"cell": {"a": 6.731, "c": 17.961}, "sites": [["Y", "3a", 0, 0, 0], ["Y", "3a", 0, 0, 0.4954], ["Sc", "3a", 0, 0, 0.6978], ["In", "3a", 0, 0, 0.2024], ["S", "9b", 0.0415, 0.348, 0.7683], ["S", "9b", 0.0427, 0.684, 0.2684]], "relaxed_in": "r²SCAN", "starting_structure": "a calculated one from the Alexandria database"}, "ground_state": {"method": "r²SCAN", "program": "our DFT code", "energy_above_hull_meV_per_atom": 52, "magnetic_order": "none"}, "notes_on_the_results": {"notes": ["Aligned by the mean electrostatic potential, HSE06's valence-band top lies 0.36 eV below r²SCAN's, and its conduction-band bottom 0.22 eV above r²SCAN's, whose gap is 2.06 eV with the supercell's settings. Unless it is said below, a deep level stays put while those edges move, so its depth changes by that edge's shift.", "The level (+3/+1) takes more than one electron at once (negative U), and there the charge +2 lies 0.21 eV higher. The level (+1/−1) is where those two charges cross, but the charge 0 may be stable between them, since its hole might trap itself in so polar a crystal, and no distortion that would trap it was calculated. The charge of +1 may not be stable at all, since the state at a charge of 0 may lie lower. The level (−1/−3) takes more than one electron at once (negative U), and there the charge −2 lies 0.20 eV higher with its hole self-trapped (and its self-interaction taken out).", "At a charge of −3, its 6 nearest S (at first 2.57 to 2.74 Å away) move about 0.1 Å outwards. At a charge of −1, one S atom nearby moves 1.1 Å, and then has 1 S at 2.09 Å, while one other S atom moves 0.6 Å. At a charge of +1, one S atom nearby moves 2.4 Å, and then has 2 S at 2.10 Å. At a charge of +3, one S atom nearby moves 2.4 Å, and then has 2 S at 2.09 Å, while one other S atom moves 1.3 Å towards the site, and 5 atoms have between them formed 3 S–S bonds of 2.09 Å.", "These energies put the crystal 52 meV per atom above its competing phases of other formulas, so it is taken as level with them, which narrows the chemical potentials' range or fixes them.", "The following capture's numbers are only for information, and aren't settled, since one of its two states is never stable. At a charge of −2 the defect can capture an electron from the conduction-band bottom, which frees 1.58 eV. The atoms then move, by 4.1 amu^½ Å in mass-weighted distance, and give 0.77 eV to phonons, so the emission peaks at 0.81 eV. Of that relaxation, 0.17 eV is the correction for the cell's size, mostly for the ions' polarisation beyond it. The motion and its forces are only those within the cell. By the forces that set off that motion, the phonons' mean energy is 26 meV, and so the Huang–Rhys factor is 29. That makes the band 0.34 eV wide at half its height in the cold, and 0.49 eV at 300 K. The two states' parabolas cross 0.22 eV up, which is the classical barrier to capture without light. Any error in HSE06's gap passes into these energies. This capture is at the level (−2/−3), 1.06 eV above the valence-band top and 1.58 eV below the conduction-band bottom. That isn't among the levels above, since the state at a charge of −2 misses being stable by 0.20 eV where it comes nearest. In that state the hole traps itself. It is shared by two S, which close from 3.69 to 3.09 Å and hold 47% and 26% of its orbital.", "These further numbers aren't settled. A state at a charge of 0 isn't counted, since this method can't put a further, loosely held hole on the same footing as the trapped first one. If it is counted, then by r²SCAN's own states, at +3, +2, +1, 0, −1, −2 and −3, without the trapped one, the metastable (0/−1) lies 0.65 eV above the valence-band top.", "With the Fermi level at the valence-band top, the formation energy is 4.98 eV at a charge of −2. By these runs that charge is never stable.", "With the Fermi level less than 0.63 eV below the conduction-band bottom its energy is below zero, so it would form until it had pushed the Fermi level back. No growth is in equilibrium with so unstable a crystal. Its own atoms' chemical potentials are on average 0.05 eV higher than those that are used, and one element's may be many times that, which would shift the formation energies, but not the levels.", "The size correction reaches 1.7 eV, so the energy at a charge of −3 is less sure. Only the nearest neighbours are listed, so longer bonds may be left out. HSE06 often makes so wide a gap too narrow, by a few tenths of an eV or, in the widest, by over 2 eV, so levels may lie further from one edge or both than is given, and one just inside the true gap may be missed. The edges' error also passes into the formation energies of charged states, and of those with a shallow or localised carrier."], "on_the_method": {"known_error": "This sort of defect wasn't checked systematically, but donors' levels deeper than 0.1 eV were 0.4 eV from measured ones on average, and anion vacancies' 0.6 eV; formation energies were 0.5 eV off for Schottky and Frenkel pairs, nearly all in halides, and a like calculation of neutral oxygen vacancies was 0.8 eV off."}}, "run_times": {"this_property": ["Our DFT code, r²SCAN single point (10 atoms, 50 k-points): 8 s on 4 vCPUs (Intel Xeon).", "Our DFT code, HSE06 single point with band energies (10 atoms, 50 k-points, bands at 2 k-points): 43 s on 16 vCPUs (AMD EPYC).", "Our DFT code, r²SCAN single point with band energies (10 atoms, 98 k-points, bands at 4 k-points): 13 s on 4 vCPUs (Intel Xeon).", "Our DFT code, r²SCAN DFPT Γ-point phonons, permittivity and Born charges with their ground state (10 atoms, 4×4×4 k-mesh, further k-points of its own for the field's response): 39 s on 16 vCPUs (Intel Xeon).", "pydefect, finite-size charge corrections, 63 runs: 1 to 4 s each on 4 vCPUs (AMD EPYC), summing to 2.2 min.", "Its runs, timed or not, include those on the perfect crystal, and any on an element, but not those behind its hull of competing phases."]}}